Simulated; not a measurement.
{"material": "amorphous Ge₃₀Sb₁₅Se₃₇Te₁₈", "nominal_atomic_percent": {"Ge": 30.0, "Sb": 15.0, "Se": 37.0, "Te": 18.0}, "how_its_cells_were_made": "A learned potential (a NEP) cooled 6 melts of about 100 atoms (starting temperature 1200 K) at 0.7 K/ps, under 0.3 GPa, and another, PET-MAD, annealed them. VASP, in r²SCAN+rVV10 without spin, then relaxed each glass's atoms and volume at 0 K. The melts were cooled under a load, which was chosen to bring six trial glasses near their measured densities. So fast a quench leaves more disorder than a real glass has, and the composition may really crystallise or unmix.", "cell": "Number 5 of 6. One cell's values scatter about the glass's.", "atoms_in_the_cell": {"Ge": 29, "Sb": 14, "Se": 36, "Te": 18}, "structure": {"method": "A learned potential's quench, last relaxed in r²SCAN+rVV10 by our DFT code.", "cubic_cell_side_angstrom": 14.155, "positions_angstrom": {"Ge": [[0.39, 1.12, 11.39], [1.56, 6.47, 3.0], [3.75, 3.44, 12.24], [0.49, 3.48, 1.44], [8.18, 3.76, 9.1], [12.79, 2.81, 13.99], [0.49, 12.46, 13.37], [9.4, 3.44, 12.33], [7.46, 0.19, 8.43], [4.56, 5.95, 10.21], [5.51, 12.51, 1.49], [2.06, 10.94, 7.63], [12.14, 6.59, 8.9], [8.45, 0.32, 10.83], [8.93, 3.5, 1.65], [4.24, 2.76, 8.61], [4.76, 8.42, 9.9], [8.36, 10.96, 3.56], [8.38, 7.25, 2.76], [8.16, 14.08, 13.36], [4.2, 13.9, 11.22], [0.3, 9.45, 10.59], [5.07, 12.76, 6.62], [0.79, 5.91, 11.84], [13.78, 8.1, 0.09], [0.22, 7.99, 6.31], [0.39, 2.12, 7.47], [12.41, 11.22, 8.14], [8.85, 13.79, 2.12]], "Sb": [[7.31, 10.37, 11.28], [8.46, 11.97, 7.51], [9.89, 10.22, 0.28], [2.24, 12.24, 3.64], [11.72, 9.58, 11.23], [1.61, 2.14, 3.72], [11.18, 3.87, 6.32], [11.57, 9.24, 4.18], [7.34, 4.44, 4.96], [11.54, 0.37, 7.68], [3.11, 8.94, 1.84], [4.7, 3.46, 1.46], [11.6, 0.41, 0.05], [5.37, 6.26, 1.15]], "Se": [[12.74, 10.33, 13.68], [12.36, 7.07, 5.45], [9.57, 5.19, 3.86], [2.04, 6.91, 5.42], [13.62, 5.14, 2.89], [10.37, 1.8, 10.91], [13.5, 3.23, 11.71], [9.7, 1.72, 6.46], [10.94, 12.33, 6.33], [3.36, 4.1, 3.59], [9.5, 5.35, 7.62], [10.94, 4.39, 13.97], [5.41, 5.37, 12.33], [7.86, 5.98, 0.62], [12.78, 3.39, 8.46], [9.0, 8.68, 12.41], [5.82, 4.9, 8.41], [13.45, 0.67, 5.94], [5.84, 13.28, 13.27], [7.67, 2.36, 13.67], [0.07, 10.42, 6.21], [2.59, 4.55, 10.18], [1.5, 0.94, 9.29], [8.63, 5.22, 11.06], [2.12, 3.13, 6.32], [2.52, 13.02, 6.58], [4.84, 9.58, 11.95], [10.44, 11.84, 2.74], [5.37, 1.89, 10.77], [0.58, 9.06, 2.37], [1.56, 11.41, 9.89], [10.51, 1.39, 2.44], [12.94, 13.57, 11.73], [1.58, 8.38, 12.39], [6.73, 2.67, 3.01], [5.79, 12.59, 9.07]], "Te": [[5.81, 1.3, 6.66], [0.71, 7.45, 8.83], [12.02, 6.83, 11.67], [4.13, 9.36, 7.49], [7.11, 9.91, 1.47], [4.16, 10.23, 4.2], [3.03, 11.6, 0.79], [8.97, 9.11, 5.31], [7.29, 8.42, 9.21], [9.84, 12.27, 10.08], [10.92, 8.99, 8.34], [2.2, 0.7, 13.18], [13.64, 13.44, 1.59], [3.88, 0.34, 3.3], [10.96, 7.9, 1.67], [2.01, 5.12, 14.15], [5.78, 6.63, 4.07], [7.54, 13.23, 4.55]]}}, "density": {"method": "The volume that VASP's r²SCAN+rVV10 gave after the learned potential's quench.", "known_error": "It was about 4% under the measured density in 32 chalcogenide glasses and films.", "g_per_cm3": 5.24}, "thermal_conductivity": {"method": "Calculated by the harmonic theory of Allen and Feldman, in r²SCAN+rVV10 without spin, by our plane-wave PAW DFT code. That relaxed the cell's atoms again at its volume, to 0.003 eV/Å, and found its force constants by perturbation theory, at 300 eV and Γ. They were interpolated to 4×4×4 wavevectors. The long-ranged forces of the Born charges are left out in this cell, and the levels there are smeared by 0.05 eV. A mode's diffusivity sums its couplings to the others by the heat flux, and we gave that sum's delta function a Gaussian's standard deviation of 0.36 meV, which is four spacings of the lower half of the modes. The modes have Bose–Einstein statistics, and the structure is frozen at every temperature. Anharmonicity, the long free paths of sound waves, any electrons' heat and a film's interfaces are left out.", "known_error": "It usually reads low, and it failed its check on changes. For about 35 chalcogenide glasses and films at room temperature, it gave a median of about 0.75 of the measured value, and 0.6 to 1.15 for eight in ten. Most bulk selenides read about 0.7, as did Ge₂Sb₂Te₅, the best-measured film, while one laboratory's films and two Te-rich glasses mostly read high. It followed the changes among bulk Ge–Ga–Se glasses, but among like tellurides it did worse than assuming none. Other temperatures are unchecked, and many such glasses soften or crystallise below 600 K.", "at_300_k_w_per_m_k": 0.176, "along_x_y_and_z_at_300_k_w_per_m_k": [0.183, 0.169, 0.176], "by_temperature_w_per_m_k": {"100 K": 0.161, "150 K": 0.17, "200 K": 0.173, "250 K": 0.175, "300 K": 0.176, "400 K": 0.177, "500 K": 0.177, "600 K": 0.178}, "notes_on_the_results": {"cautions": ["Its response to a field was very uneven, or off by over 10% by the program's estimate, so it was run again without the field."]}}, "run_times": ["r²SCAN+rVV10 relaxation, perturbation theory with a field and Allen–Feldman sums in our DFT code (97 atoms): 1,042 s on 16 vCPUs (AMD EPYC).", "r²SCAN+rVV10 relaxation, perturbation theory and Allen–Feldman sums in our DFT code (97 atoms): 819 s on 16 vCPUs (AMD EPYC)."]}